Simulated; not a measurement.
{"formula": "Cd2UTcO8", "space_group": "Cmmm", "property": "magnetic ground state among collinear orders", "method": {"name": "r²SCAN", "program": "dft", "known_error": "On insulators without a U in our tests, it told rightly whether a magnet has a net moment or is an antiferromagnet in 124 of 135, missed measured ordered moments by 0.4 μB on average, and gave an order to 9 of 22 that really have none. Its competing phases and elements may have used any of our builds. Put on one zero, their energies agreed within 0.13 meV per atom in nine of ten, but about one magnetic run in fifty ended in another state."}, "notes": ["The moments are spins alone, and a site's is that within a sphere whose radius is about 0.4 of its atom's shortest bond. That holds only a third to three quarters of a 4d or 5d ion's spin.", "A label such as O2 counts that element's sites, in the structure's order.", "The values with spin–orbit coupling rest on a further run, with no atom moved and the spins started along c. All the others leave it out."], "caution": "Some of these results are doubtful; see the notes after them.", "values": {"magnetic_order": "antiferromagnetic", "kind_of_order_is_decided_in_this_method": true, "net_moment_μB_per_formula_unit": 0.0, "site_moments_μB": {"U": [0.04, -0.04], "Tc": [0.46, -0.46], "O2": [0.04, -0.04], "O3": [0.05, -0.05]}, "with_spin_orbit": {"sizes_of_spin_moments_μB": {"Tc": 0.46}}, "without_it_on_the_same_k_points": {"sizes_of_spin_moments_μB": {"Tc": 0.46}}, "list_of_orders": [{"order": "the ground state's order (spins opposed in half of the Tc–Tc pairs at 4.94 Å and none at 6.54 Å)", "energy_meV_per_magnetic_atom": -1.6}, {"order": "spins opposed in all of the Tc–Tc pairs at 4.94 Å and none at 6.54 Å", "energy_meV_per_magnetic_atom": -1.3}, {"order": "parallel spins", "energy_meV_per_magnetic_atom": 0}, {"order": "spins opposed in half of the Tc–Tc pairs at 4.94 Å and all at 6.54 Å", "energy_meV_per_magnetic_atom": 0.5}]}, "structure": {"cell": {"a": 6.899, "b": 7.086, "c": 6.542}, "sites": [["Cd", "4k", 0, 0, 0.2602], ["U", "2b", 0.5, 0, 0], ["Tc", "2c", 0.5, 0, 0.5], ["O", "4g", 0.2173, 0, 0], ["O", "4h", 0.2387, 0, 0.5], ["O", "8n", 0, 0.3197, 0.2674]], "relaxed_in": "r²SCAN", "starting_structure": "a calculated one from the Alexandria database"}, "ground_state": {"method": "r²SCAN", "program": "dft", "energy_above_hull_meV_per_atom": 51}, "notes_on_the_results": {"notes": ["By their coarse meshes of k-points, the list's energies can be several meV off.", "Spins are opposed in half of the Tc–Tc pairs at 4.94 Å and in none at 6.54 Å. The spins form alternating (110) layers, 4.9 Å apart.", "This is the lowest state found from seven collinear starts. The list's distances and energies, per Tc, are from rougher runs with fewer k-points, on the structure relaxed from parallel spins. With the full k-points, and relaxed only where that promised a gain, this state lies 1.6 meV per Tc below parallel spins. Relaxing this order promised next to no gain, so its structure is the one to which the parallel start relaxed. The list leaves out further states, from +0.7 up.", "Without a U, the gap in r²SCAN of a compound with moments on an open d shell can be several times too narrow."]}}